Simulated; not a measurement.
{"formula": "Rb3Y2SbTe6", "space_group": "C2/m", "property": "spin–orbit splittings at the band edges", "method": {"name": "r²SCAN with spin–orbit coupling", "program": "dft", "known_error": "In our tests on 11 semiconductors with no atom heavier than tellurium, r²SCAN's split-off energies were typically 5% under the measured ones (in Carrier and Wei, arXiv:cond-mat/0403409), while its gaps are usually too narrow, and its spin splittings have had only one test against measurement (Sakano et al., arXiv:1205.3005)."}, "notes": ["The bands, and so the gap, were made self-consistent with spin–orbit coupling, with no atom moved.", "The crystal has an inversion, which with time reversal keeps every level twofold, so no band's spins are split.", "Coordinates of k are in the reciprocal axes of the conventional cell.", "The remaining notes are on the crystal's structure and ground state.", "The gap in r²SCAN+rVV10 is typically 20 to 30% too narrow, by our tests.", "With spin–orbit coupling a gap in r²SCAN+rVV10 is usually too narrow, so it needn't be nearer the real one than the gap without."], "values": {"r²SCAN_gap_without_the_coupling_eV": 2.13, "r²SCAN_gap_with_the_coupling_eV": 2.01, "valence_top_at": "near k = (0, 0.33, 0)", "conduction_bottom_at": "near k = (0, 0.67, 0)", "valence_spin_splitting_meV": 0, "valence_spin_splitting_coefficient_α_eV_Å": 0, "conduction_spin_splitting_meV": 0, "conduction_spin_splitting_coefficient_α_eV_Å": 0}, "structure": {"cell": {"a": 7.797, "b": 13.504, "c": 8.804, "beta": 107.17}, "sites": [["Rb", "2a", 0, 0, 0], ["Rb", "4g", 0, 0.3331, 0], ["Y", "4h", 0, 0.1666, 0.5], ["Sb", "2d", 0, 0.5, 0.5], ["Te", "4i", 0.235, 0, 0.7005], ["Te", "8j", 0.2327, 0.3341, 0.7003]], "relaxed_in": "r²SCAN+rVV10", "starting_structure": "a calculated one from the Alexandria database"}, "ground_state": {"method": "r²SCAN+rVV10", "program": "dft", "energy_above_hull_meV_per_atom": 2, "magnetic_order": "none"}, "notes_on_the_results": {"notes": ["Without the coupling, neither edge is a threefold level that lies clear of the other bands, so no split-off energy is given."]}, "run_times": {"this_property": ["r²SCAN single point, 2 runs (12 atoms): 15 s (3×3×3 k-mesh) and 41 s (100 k-points) on 4 vCPUs (Intel Xeon).", "r²SCAN single point with band energies, 2 runs (12 atoms, 3×3×3 k-mesh): 7 s (bands at 66 k-points) and 8 s (bands at 68 k-points) on 16 vCPUs (AMD EPYC).", "r²SCAN single point with band energies (12 atoms, 3×3×3 k-mesh, bands at 15 k-points): 26 s on 4 vCPUs (Intel Xeon).", "r²SCAN+SOC single point with band energies (12 atoms, 3×3×3 k-mesh, with a search for the band edges over many further k-points): 33 s on 16 vCPUs (Intel Xeon).", "Together these used 18 vCPU-minutes."]}}